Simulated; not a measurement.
{"material": "amorphous Si₆₇Zn₂₇Sr₆ oxide", "family": "silicate glasses and oxynitrides", "design": {"base": "Si", "second": "Zn", "second_percent": 27, "third": "Sr", "third_percent": 6, "fourth": null, "fourth_percent": 0, "nitrogen": 0}, "nominal_atomic_percent": {"O": 62.55, "Si": 25.09, "Sr": 2.25, "Zn": 10.11}, "method": "One cell of this glass, which learned potentials quenched from the melt and DFT then relaxed. One cell's values scatter about the glass's. Springs kept the hot anions from pairing. So fast a quench leaves more disorder than a real glass has, and the composition may really crystallise or unmix. VASP then calculated the cells in r²SCAN+rVV10 at one k-point, without spin. A cell counts as relaxed if no force is over 0.15 eV/Å. A learned potential proposes how the ions follow a strain or a field, and directions in which it slides are pinned. That can leave one cell's modulus a fifth too high. The moduli are Voigt's averages, an upper bound. Neighbours are counted within 1.32 times the cation's usual distance to its three nearest anions, and their means are over the cations. The mean bond length averages each kind of bond's median. The formation energy is from the elements' crystals and molecules, whose runs had their own cutoff and k-meshes, with no correction. The electrons' responses are plain r²SCAN's. The spectrum is of independent electrons on a finer mesh, with the empty bands raised by HSE06's shift. Tauc's line is fitted where α is 30,000 to 200,000 per cm, and no gap is given where it ends well below the cells' lowest transitions. The index is at 633 nm, from ε∞ in a finite field, with that spectrum's dispersion.", "check_against_measurements": {"summary": "Against measurements on dense films and bulk glasses of oxides and oxynitrides, this method's mean error, and its root-mean-square error in a change, were: density 1% low and 5% (45 cases); Young's modulus 18% low and 21% (29 cases); index 1% high and 3% (34 cases); dielectric constant κ 3% low and 37% (76 cases); Tauc gap 13% low and 23% (31 cases, and 1 with no value). Over amorphous materials of all sorts, they were 1% high and 2% for 50 bond lengths, and 1% high and 13% for 53 coordination numbers. No formation energy or thermal conductivity was compared.", "properties": {"density": {"bar": "met", "least_change_taken_as_resolved": "12%"}, "Young's modulus": {"bar": "missed, with an error in a change of 21% (23% among films), against a bar of 11% and 64% for predicting no change", "least_change_taken_as_resolved": "26%"}, "refractive index": {"bar": "missed, with an error in a change of 4.1% among films, against a bar of 3.5% and 19% for predicting no change", "least_change_taken_as_resolved": "7%"}, "dielectric constant κ": {"bar": "missed, with an error in a change of 37% (45% among films), against a bar of 15% and 90% for predicting no change", "least_change_taken_as_resolved": "45%"}, "Tauc gap": {"bar": "missed, with an error in a change of 23%, against a bar of 9% and 39% for predicting no change", "least_change_taken_as_resolved": "26%"}, "mean bond length": {"bar": "missed, with an error in a change of 2.7% among films, against a bar of 2% and 22% for predicting no change", "least_change_taken_as_resolved": "4%"}, "mean coordination number": {"bar": "missed, with an error in a change of 13% (15% among films), against a bar of 10% and 69% for predicting no change", "least_change_taken_as_resolved": "17%"}}}, "atoms_in_the_cell": {"O": 63, "Si": 25, "Sr": 3, "Zn": 10}, "density_g_per_cm3": 2.969, "youngs_modulus_gpa": 57.804, "mean_coordination": 4.211, "mean_bond_length_angstrom": 1.813, "formation_energy_ev_per_atom": -2.71, "static_dielectric_constant": 6.022, "refractive_index": 1.558, "tauc_gap_ev": 5.12, "bulk_modulus_gpa": 37.019, "shear_modulus_gpa": 23.313, "electronic_dielectric_constant": 2.394, "hse06_gap_between_levels_at_gamma_ev": 5.33, "failures": [], "structure_from_the_learned_potential": {"cubic_cell_side_angstrom": 11.372, "positions_angstrom": {"O": [[7.916, 7.114, 7.705], [2.384, 10.181, 7.832], [4.947, 10.99, 7.982], [4.861, 10.949, 0.47], [7.905, 6.418, 10.237], [2.099, 4.869, 4.595], [3.945, 7.863, 4.584], [9.632, 1.602, 2.378], [5.73, 2.812, 2.265], [3.559, 2.891, 3.813], [6.73, 4.686, 7.22], [5.824, 6.852, 6.113], [6.425, 3.995, 9.675], [2.629, 4.575, 1.893], [2.709, 1.135, 0.914], [4.885, 0.816, 3.829], [7.239, 4.914, 2.919], [0.302, 10.556, 9.338], [10.326, 8.937, 0.837], [3.519, 6.696, 10.901], [0.349, 4.334, 8.155], [10.207, 4.201, 2.796], [9.974, 1.339, 9.174], [0.415, 1.31, 10.909], [5.565, 5.077, 0.844], [10.177, 6.431, 8.671], [7.987, 5.982, 5.191], [5.983, 3.015, 4.918], [7.651, 9.287, 0.364], [0.945, 6.051, 10.2], [11.023, 1.741, 6.712], [1.806, 8.457, 9.79], [5.699, 7.529, 2.539], [5.464, 9.777, 3.7], [3.869, 10.506, 5.682], [2.711, 10.81, 10.367], [4.194, 1.614, 10.118], [9.784, 10.34, 2.984], [3.353, 8.787, 2.228], [7.772, 3.59, 0.771], [0.44, 11.184, 1.556], [7.592, 10.542, 8.11], [4.315, 8.496, 7.534], [7.545, 0.328, 2.486], [4.318, 3.501, 8.253], [2.738, 3.774, 10.475], [7.232, 0.97, 10.874], [11.216, 2.319, 4.34], [3.196, 6.332, 6.335], [1.906, 6.97, 3.552], [6.698, 1.612, 7.807], [6.388, 11.213, 5.787], [9.602, 10.923, 10.889], [2.065, 2.121, 8.442], [1.459, 7.401, 0.934], [0.639, 2.488, 1.83], [8.964, 3.163, 5.567], [10.256, 4.478, 10.429], [4.245, 5.492, 3.861], [9.225, 8.588, 9.721], [4.914, 6.067, 8.398], [9.176, 0.706, 4.815], [0.686, 9.013, 2.811]], "Si": [[3.212, 2.791, 9.331], [5.566, 4.56, 8.433], [5.158, 10.933, 4.766], [10.978, 9.867, 2.012], [6.536, 4.14, 1.694], [9.136, 9.344, 11.148], [3.704, 0.404, 11.192], [6.445, 0.015, 7.417], [1.815, 9.998, 9.327], [1.906, 8.059, 2.375], [3.099, 4.374, 3.386], [10.811, 0.316, 10.078], [8.789, 7.143, 9.097], [7.247, 6.172, 6.58], [4.625, 8.479, 3.246], [1.113, 1.161, 0.987], [8.956, 0.321, 3.256], [3.04, 6.435, 4.666], [2.014, 7.175, 10.739], [10.054, 1.946, 5.491], [11.132, 5.282, 9.3], [4.495, 6.974, 7.077], [10.756, 2.709, 2.848], [5.136, 2.396, 3.747], [3.871, 10.031, 7.238]], "Sr": [[5.875, 7.388, 0.073], [1.755, 3.125, 6.22], [0.398, 4.999, 1.046]], "Zn": [[6.125, 2.068, 9.763], [8.738, 4.538, 4.12], [3.748, 4.842, 0.289], [0.03, 2.475, 8.484], [7.176, 2.814, 6.335], [6.648, 10.834, 0.908], [8.277, 4.558, 10.547], [8.006, 1.746, 1.069], [6.199, 6.207, 3.876], [8.268, 0.385, 9.332]]}}, "structure_relaxed_by_dft": {"cubic_cell_side_angstrom": 11.368, "positions_angstrom": {"O": [[7.897, 7.121, 7.717], [2.372, 10.176, 7.827], [4.938, 10.97, 7.981], [4.862, 10.941, 0.45], [7.917, 6.428, 10.25], [2.091, 4.85, 4.567], [3.941, 7.844, 4.587], [9.629, 1.604, 2.391], [5.753, 2.804, 2.257], [3.562, 2.878, 3.77], [6.738, 4.68, 7.226], [5.819, 6.826, 6.097], [6.424, 3.999, 9.68], [2.624, 4.585, 1.866], [2.719, 1.147, 0.915], [4.889, 0.81, 3.821], [7.251, 4.907, 2.921], [0.285, 10.582, 9.335], [10.337, 8.938, 0.834], [3.526, 6.714, 10.88], [0.363, 4.341, 8.14], [10.212, 4.204, 2.807], [9.952, 1.371, 9.199], [0.412, 1.333, 10.917], [5.569, 5.081, 0.848], [10.169, 6.426, 8.662], [8.004, 5.971, 5.204], [5.971, 3.015, 4.916], [7.653, 9.287, 0.366], [0.945, 6.054, 10.194], [11.008, 1.728, 6.735], [1.78, 8.47, 9.796], [5.703, 7.51, 2.549], [5.466, 9.758, 3.705], [3.86, 10.507, 5.672], [2.691, 10.817, 10.365], [4.188, 1.615, 10.109], [9.784, 10.344, 2.976], [3.358, 8.769, 2.227], [7.787, 3.595, 0.762], [0.45, 11.183, 1.551], [7.579, 10.521, 8.121], [4.297, 8.484, 7.5], [7.532, 0.331, 2.492], [4.324, 3.493, 8.24], [2.745, 3.793, 10.453], [7.236, 0.977, 10.878], [11.209, 2.313, 4.356], [3.185, 6.302, 6.325], [1.897, 6.962, 3.551], [6.696, 1.602, 7.813], [6.38, 11.207, 5.79], [9.595, 10.935, 10.905], [2.059, 2.118, 8.437], [1.461, 7.395, 0.931], [0.647, 2.49, 1.85], [8.959, 3.156, 5.577], [10.264, 4.468, 10.417], [4.24, 5.48, 3.845], [9.235, 8.599, 9.719], [4.909, 6.061, 8.384], [9.169, 0.699, 4.825], [0.696, 9.017, 2.816]], "Si": [[3.211, 2.792, 9.319], [5.567, 4.558, 8.432], [5.157, 10.925, 4.76], [10.983, 9.869, 2.015], [6.55, 4.139, 1.688], [9.14, 9.349, 11.151], [3.699, 0.406, 11.183], [6.437, 0.004, 7.42], [1.794, 10.007, 9.322], [1.904, 8.05, 2.373], [3.096, 4.362, 3.359], [10.798, 0.34, 10.09], [8.79, 7.153, 9.097], [7.251, 6.168, 6.586], [4.625, 8.462, 3.249], [1.121, 1.171, 0.994], [8.943, 0.317, 3.264], [3.028, 6.415, 4.656], [2.013, 7.181, 10.729], [10.046, 1.934, 5.506], [11.137, 5.285, 9.291], [4.485, 6.957, 7.06], [10.758, 2.708, 2.862], [5.139, 2.389, 3.73], [3.856, 10.025, 7.225]], "Sr": [[5.891, 7.398, 0.09], [1.742, 3.144, 6.225], [0.387, 5.001, 1.048]], "Zn": [[6.117, 2.07, 9.782], [8.751, 4.542, 4.125], [3.758, 4.857, 0.273], [0.028, 2.481, 8.497], [7.168, 2.808, 6.333], [6.646, 10.842, 0.912], [8.283, 4.558, 10.529], [8.028, 1.75, 1.065], [6.199, 6.185, 3.889], [8.257, 0.386, 9.333]]}}, "run_times": ["melt and quench on the learned potential PET-MAD-S 1.6 (with VASP's single points, to correct its pressure), 6 runs (99 to 101 atoms): 4,803 to 6,194 s each on 4 vCPUs (Intel Xeon).", "r²SCAN+rVV10 relaxation in VASP, 6 runs (99 to 101 atoms): 1,002 to 2,477 s each on 16 vCPUs (AMD EPYC).", "r²SCAN response to a field in VASP, 4 runs (99 to 101 atoms): 720 to 2,359 s each on 16 vCPUs (AMD EPYC, Intel Xeon).", "r²SCAN+rVV10 force constants in VASP, 4 runs (99 to 101 atoms): 851 to 1,544 s each on 16 vCPUs (AMD EPYC).", "r²SCAN+rVV10 elastic constants in VASP, 6 runs (99 to 101 atoms): 1,642 to 2,959 s each on 16 vCPUs (AMD EPYC, Intel Xeon).", "HSE06 levels in VASP, 4 runs (99 to 101 atoms): 145 to 303 s each on 16 vCPUs (AMD EPYC, Intel Xeon).", "r²SCAN optical spectrum in VASP, 4 runs (99 to 101 atoms): 713 to 978 s each on 16 vCPUs (AMD EPYC).", "r²SCAN response to a field in VASP (again, by damped steps, as the Born charges had missed their sum rule), 2 runs (99 atoms): 2,012 to 2,390 s each on 16 vCPUs (AMD EPYC, Intel Xeon)."]}